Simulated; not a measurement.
{"material": "ScPd on Ge(110)", "family": "metallic compounds on silicon and germanium", "design": {"semiconductor": "Ge", "face": "(110)", "contact": "ScPd"}, "name": "ScPd on Ge(110)", "semiconductor": "Ge", "semiconductor_face": "(110)", "contact": "ScPd", "contact_structure": "relaxed from COD 1523179", "contact_space_group": "Pm-3m", "spin": "none, so any magnetic order is left out", "terminating_element": null, "segregated_element": null, "method": "Periodic cells of alternating semiconductor and contact, each with two interfaces and its own orientation of the contact, which takes the strain. The learned potential PET-MAD chose each cell's endings and arrangement. Our DFT code then relaxed all but the semiconductor's middle in r²SCAN (PAW, 480 eV). A barrier joins r²SCAN's Fermi level to the bulk's HSE06 band edges through the electrostatic potential in that middle, with spin–orbit coupling in the valence edge. It and the interface energy are means of the cell's two interfaces. The interface energy is against the bulk semiconductor and the strained contact, whose strain energy is the learned potential's, at the chemical potentials given, which are in the middle of any range that is left free, and against the pure element for any added atoms. That with no reservoir has each cell at the potentials that favour it least, of those that the two crystals allow. A relaxation has settled once its forces are under 0.12 eV/Å and the next step promises under 0.03 eV, or once they are under 0.35 eV/Å and two steps have gained under 0.03 eV.", "check_against_measurements": {"summary": "This method failed its comparison with measurements on such contacts. Against published barriers of 12 compound contacts on Si and Ge, half of them sputtered nitrides and most with one reading, it was 0.30 eV off (root mean square). The difference between two contacts was 0.36 eV off, which is worse than the 0.26 eV of predicting none, and had the right sign in only 7 of 18 pairs that differ by 0.2 eV or more. Three of the nitrides, including the worst miss, had an amorphous layer at the interface, which the calculation lacks, but it fails without them too. SiGe and interface energies are unchecked. So these values are this method's, and aren't known to be a real contact's.", "properties": {}}, "known_limit": "In the comparison with measurements, six of the seven contacts on Ge whose electron barriers were calculated under 0.35 eV measure 0.49 to 0.60 eV. So a low calculated electron barrier on Ge, or a high one for holes, is probably not a real contact's.", "notes": ["every interface is clean and at 0 K; the search lets the outer 3 to 4 Å of each crystal mix, which for a reactive metal can take up most or all of the contact, as that may be only 11 Å thick", "the search is short and can miss the lowest arrangement, and the barriers have no image lowering or band bending", "the k-mesh is shifted to leave out the zone's centre, so states at a band's very edge aren't sampled; a negative barrier means that the Fermi level lies in the band, and its size is rough", "VASP supplied the band edges' small steps from the k-mesh to the true extrema, and the spin–orbit shift"], "caution": "Some of these results are doubtful; see the notes after them.", "electron_barrier_eV": 0.42, "hole_barrier_eV": 0.23, "hse06_band_gap_eV": 0.65, "interface_energy_J_per_m2": 0.24, "interface_energy_with_no_reservoir_J_per_m2": 0.74, "values_are": "means over the cells", "cells_without_a_result": 0, "barrier_standard_error_eV": 0.16, "barrier_standard_error_is": "from these cells' scatter", "chemical_potentials_against_the_elements_eV": {"Ge": 0.0, "Sc": -0.93, "Pd": -0.93}, "cells": [{"contact_face": "(110)", "contact_strains_percent": [-0.5, -0.5], "area_angstrom2": 45.6, "formula": "Ge51Pd17Sc19", "electron_barrier_eV": 0.59, "hole_barrier_eV": 0.07, "interface_energy_J_per_m2": 0.31, "k_mesh": [6, 4, 1], "largest_force_eV_per_angstrom": 0.085, "relaxation_settled": true, "thickest_mixed_layer_angstrom": 1.7, "contact_atoms": 36, "contact_atoms_over_3.6_angstrom_from_the_semiconductors": 18, "structure_from_the_learned_potential": {"lattice_angstrom": [[0.0, 5.676, 0.0], [-8.027, 0.0, 0.0], [-0.444, -1.543, 39.536]], "species": ["Sc", "Sc", "Sc", "Pd", "Pd", "Pd", "Pd", "Pd", "Pd", "Sc", "Sc", "Sc", "Ge", "Ge", "Ge", "Ge", "Sc", "Sc", "Ge", "Ge", "Ge", "Ge", "Ge", "Ge", "Ge", "Ge", "Ge", "Ge", "Ge", "Ge", "Ge", "Ge", "Ge", "Ge", "Ge", "Ge", "Ge", "Ge", "Ge", "Ge", "Ge", "Ge", "Ge", "Ge", "Ge", "Ge", "Ge", "Ge", "Ge", "Ge", "Ge", "Ge", "Ge", "Ge", "Ge", "Ge", "Ge", "Ge", "Ge", "Ge", "Ge", "Ge", "Pd", "Sc", "Sc", "Ge", "Pd", "Ge", "Ge", "Pd", "Sc", "Sc", "Pd", "Pd", "Sc", "Sc", "Pd", "Sc", "Pd", "Sc", "Pd", "Sc", "Pd", "Sc", "Pd", "Sc", "Pd"], "cartesian_positions_angstrom": [[-2.892, 2.296, -17.64], [-0.212, 4.197, -17.631], [-5.598, 0.35, -17.619], [-2.894, 5.158, -17.545], [-5.605, 3.179, -17.454], [-0.206, 1.358, -17.428], [-1.445, 3.254, -15.494], [-4.312, 1.304, -15.487], [-6.953, 5.119, -15.438], [-4.152, 4.096, -15.179], [-1.668, 0.539, -15.112], [-6.887, 2.217, -14.98], [-1.975, 4.189, -13.191], [-6.035, 4.229, -13.156], [-4.027, 0.336, -13.093], [-7.947, 0.186, -12.913], [-4.004, 2.871, -11.724], [-0.016, 2.972, -11.564], [-4.008, 5.538, -10.276], [-0.01, -0.021, -10.214], [-2.04, 1.493, -10.154], [-5.994, 1.492, -10.157], [0.0, 4.263, -8.066], [-4.012, 4.295, -8.064], [-6.002, 2.816, -8.053], [-2.022, 2.818, -8.052], [-6.02, 1.419, -6.02], [-2.007, 1.419, -6.02], [-4.013, 0.0, -6.02], [0.0, 0.0, -6.02], [-4.013, 4.257, -4.013], [0.0, 4.257, -4.013], [-2.007, 2.838, -4.013], [-6.02, 2.838, -4.013], [-2.007, 1.419, -2.007], [-6.02, 1.419, -2.007], [0.0, 0.0, -2.007], [-4.013, 0.0, -2.007], [0.0, 4.257, 0.0], [-4.013, 4.257, 0.0], [-6.02, 2.838, 0.0], [-2.007, 2.838, 0.0], [-6.02, 1.419, 2.007], [-2.007, 1.419, 2.007], [-4.013, 0.0, 2.007], [0.0, 0.0, 2.007], [-4.013, 4.257, 4.013], [0.0, 4.257, 4.013], [-2.007, 2.838, 4.013], [-6.02, 2.838, 4.013], [-2.007, 1.419, 6.02], [-6.02, 1.419, 6.02], [0.0, 0.0, 6.02], [-4.013, 0.0, 6.02], [-2.01, 2.899, 7.932], [-4.039, 4.235, 8.022], [-8.02, 4.278, 8.034], [-6.038, 2.756, 8.162], [-1.932, 1.788, 10.068], [-0.197, 5.672, 10.068], [-3.816, 5.498, 10.132], [-5.974, 1.377, 10.349], [-1.886, 4.049, 11.481], [-6.583, 4.966, 12.224], [-3.41, 1.286, 12.401], [-4.069, 4.053, 12.696], [-5.968, 2.249, 12.72], [-0.975, 0.274, 12.885], [-0.407, 2.686, 12.921], [-4.774, 5.617, 14.678], [-2.024, 4.332, 14.747], [-7.338, 0.838, 14.96], [-7.192, 3.696, 15.034], [-2.082, 1.473, 15.061], [-4.663, 2.702, 15.083], [-0.646, 2.609, 17.249], [-0.672, 5.399, 17.193], [-6.0, 4.573, 17.287], [-5.993, 1.679, 17.344], [-3.337, 0.609, 17.221], [-3.24, 3.476, 17.323], [-7.372, 0.74, 19.637], [-7.366, 3.596, 19.53], [-4.68, 2.622, 19.621], [-4.686, 5.474, 19.607], [-1.986, 4.53, 19.622], [-2.011, 1.682, 19.55]]}, "structure_relaxed_in_r2scan": {"lattice_angstrom": [[0.0, 5.676, 0.0], [-8.027, 0.0, 0.0], [-0.464, -1.512, 39.546]], "species": ["Sc", "Sc", "Sc", "Pd", "Pd", "Pd", "Pd", "Pd", "Pd", "Sc", "Sc", "Sc", "Ge", "Ge", "Ge", "Ge", "Sc", "Sc", "Ge", "Ge", "Ge", "Ge", "Ge", "Ge", "Ge", "Ge", "Ge", "Ge", "Ge", "Ge", "Ge", "Ge", "Ge", "Ge", "Ge", "Ge", "Ge", "Ge", "Ge", "Ge", "Ge", "Ge", "Ge", "Ge", "Ge", "Ge", "Ge", "Ge", "Ge", "Ge", "Ge", "Ge", "Ge", "Ge", "Ge", "Ge", "Ge", "Ge", "Ge", "Ge", "Ge", "Ge", "Pd", "Sc", "Sc", "Ge", "Pd", "Ge", "Ge", "Pd", "Sc", "Sc", "Pd", "Pd", "Sc", "Sc", "Pd", "Sc", "Pd", "Sc", "Pd", "Sc", "Pd", "Sc", "Pd", "Sc", "Pd"], "cartesian_positions_angstrom": [[-2.875, 2.273, -17.666], [-0.218, 4.172, -17.637], [-5.583, 0.334, -17.628], [-2.887, 5.137, -17.577], [-5.594, 3.159, -17.501], [-0.194, 1.336, -17.443], [-1.417, 3.205, -15.485], [-4.324, 1.288, -15.491], [-6.975, 5.129, -15.446], [-4.141, 4.05, -15.245], [-1.682, 0.53, -15.162], [-6.872, 2.161, -15.004], [-1.975, 4.177, -13.211], [-6.045, 4.21, -13.209], [-4.056, 0.275, -13.109], [-7.981, 0.119, -12.857], [-4.037, 2.86, -11.745], [-0.021, 2.985, -11.502], [-4.026, 5.51, -10.26], [-0.017, 0.042, -10.18], [-2.082, 1.486, -10.132], [-5.977, 1.495, -10.121], [-0.004, 4.243, -8.056], [-4.018, 4.3, -8.041], [-5.996, 2.819, -8.044], [-2.039, 2.818, -8.054], [-6.02, 1.419, -6.02], [-2.007, 1.419, -6.02], [-4.013, 0.0, -6.02], [0.0, 0.0, -6.02], [-4.013, 4.257, -4.013], [0.0, 4.257, -4.013], [-2.007, 2.838, -4.013], [-6.02, 2.838, -4.013], [-2.007, 1.419, -2.007], [-6.02, 1.419, -2.007], [0.0, 0.0, -2.007], [-4.013, 0.0, -2.007], [0.0, 4.257, 0.0], [-4.013, 4.257, 0.0], [-6.02, 2.838, 0.0], [-2.007, 2.838, 0.0], [-6.02, 1.419, 2.007], [-2.007, 1.419, 2.007], [-4.013, 0.0, 2.007], [0.0, 0.0, 2.007], [-4.013, 4.257, 4.013], [0.0, 4.257, 4.013], [-2.007, 2.838, 4.013], [-6.02, 2.838, 4.013], [-2.007, 1.419, 6.02], [-6.02, 1.419, 6.02], [0.0, 0.0, 6.02], [-4.013, 0.0, 6.02], [-2.025, 2.905, 7.927], [-4.048, 4.252, 8.021], [-8.02, 4.278, 8.04], [-6.033, 2.748, 8.161], [-1.942, 1.797, 10.06], [-0.219, 5.688, 10.062], [-3.778, 5.496, 10.133], [-5.958, 1.363, 10.325], [-1.927, 4.027, 11.429], [-6.55, 4.97, 12.198], [-3.402, 1.295, 12.445], [-4.07, 4.053, 12.727], [-5.998, 2.248, 12.7], [-0.955, 0.22, 12.881], [-0.454, 2.689, 12.92], [-4.766, 5.652, 14.66], [-2.028, 4.302, 14.762], [-7.332, 0.83, 14.988], [-7.222, 3.671, 14.99], [-2.061, 1.494, 15.052], [-4.676, 2.7, 15.09], [-0.658, 2.616, 17.273], [-0.646, 5.405, 17.22], [-5.997, 4.553, 17.293], [-5.987, 1.665, 17.35], [-3.338, 0.612, 17.215], [-3.286, 3.48, 17.332], [-7.378, 0.727, 19.642], [-7.351, 3.562, 19.58], [-4.676, 2.612, 19.63], [-4.672, 5.457, 19.608], [-1.988, 4.521, 19.632], [-1.998, 1.656, 19.551]]}}, {"contact_face": "(100)", "contact_strains_percent": [5.5, -0.5], "area_angstrom2": 68.3, "formula": "Ge72Pd24Sc30", "electron_barrier_eV": 0.26, "hole_barrier_eV": 0.39, "interface_energy_J_per_m2": 0.18, "depth_of_the_deepest_atom_whose_bonding_differs_from_the_bulks_angstrom": 3.9, "k_mesh": [4, 4, 1], "largest_force_eV_per_angstrom": 0.094, "relaxation_settled": true, "thickest_mixed_layer_angstrom": 2.7, "contact_atoms": 54, "contact_atoms_over_3.6_angstrom_from_the_semiconductors": 30, "structure_from_the_learned_potential": {"lattice_angstrom": [[4.013, 5.676, 0.0], [-8.027, 5.676, 0.0], [0.574, 0.605, 37.987]], "species": ["Sc", "Sc", "Sc", "Sc", "Sc", "Sc", "Pd", "Pd", "Pd", "Pd", "Pd", "Pd", "Ge", "Sc", "Sc", "Sc", "Sc", "Sc", "Ge", "Ge", "Ge", "Ge", "Ge", "Ge", "Sc", "Ge", "Ge", "Ge", "Ge", "Ge", "Ge", "Ge", "Ge", "Ge", "Ge", "Ge", "Ge", "Ge", "Ge", "Ge", "Ge", "Ge", "Ge", "Ge", "Ge", "Ge", "Ge", "Ge", "Ge", "Ge", "Ge", "Ge", "Ge", "Ge", "Ge", "Ge", "Ge", "Ge", "Ge", "Ge", "Ge", "Ge", "Ge", "Ge", "Ge", "Ge", "Ge", "Ge", "Ge", "Ge", "Ge", "Ge", "Ge", "Ge", "Ge", "Ge", "Ge", "Ge", "Ge", "Ge", "Ge", "Ge", "Ge", "Sc", "Ge", "Ge", "Ge", "Ge", "Ge", "Ge", "Sc", "Sc", "Sc", "Sc", "Sc", "Ge", "Pd", "Pd", "Pd", "Pd", "Pd", "Pd", "Sc", "Sc", "Sc", "Sc", "Sc", "Sc", "Pd", "Pd", "Pd", "Pd", "Pd", "Pd", "Sc", "Sc", "Sc", "Sc", "Sc", "Sc", "Pd", "Pd", "Pd", "Pd", "Pd", "Pd"], "cartesian_positions_angstrom": [[-1.572, 5.618, -15.885], [-6.272, 4.642, -15.811], [-4.368, 7.5, -15.809], [-3.636, 2.715, -15.791], [-0.933, 0.834, -15.691], [0.97, 3.787, -15.663], [-3.701, 5.182, -14.445], [-2.13, 7.821, -14.339], [-6.667, 7.238, -14.254], [-4.747, 9.704, -14.189], [0.872, 6.195, -14.103], [-1.442, 3.104, -14.105], [-6.368, 4.744, -13.104], [-1.461, 5.652, -12.692], [-4.126, 3.081, -12.601], [-0.67, 0.854, -12.414], [-4.498, 6.938, -12.351], [1.06, 3.702, -12.306], [-4.364, 9.604, -11.568], [-1.582, 3.265, -11.499], [-3.366, 5.035, -10.591], [-1.813, 7.265, -10.482], [-6.278, 7.28, -10.324], [0.098, 5.581, -10.29], [-5.99, 4.438, -10.334], [-2.169, 1.539, -9.844], [3.807, 5.782, -9.731], [-1.958, 8.386, -8.135], [1.91, 2.758, -8.121], [-3.965, 4.356, -8.134], [0.019, 4.349, -8.091], [-4.063, 9.805, -7.942], [-1.985, 2.948, -7.901], [-2.007, 7.095, -6.02], [-6.02, 7.095, -6.02], [2.007, 7.095, -6.02], [-4.013, 5.676, -6.02], [-8.027, 5.676, -6.02], [0.0, 5.676, -6.02], [-4.013, 4.257, -4.013], [-4.013, 9.932, -4.013], [0.0, 4.257, -4.013], [-2.007, 8.514, -4.013], [-6.02, 8.514, -4.013], [-2.007, 2.838, -4.013], [-2.007, 7.095, -2.007], [-6.02, 7.095, -2.007], [2.007, 7.095, -2.007], [-4.013, 5.676, -2.007], [-8.027, 5.676, -2.007], [0.0, 5.676, -2.007], [-4.013, 4.257, 0.0], [-4.013, 9.932, 0.0], [0.0, 4.257, 0.0], [-2.007, 8.514, 0.0], [-6.02, 8.514, 0.0], [-2.007, 2.838, 0.0], [-2.007, 7.095, 2.007], [-6.02, 7.095, 2.007], [2.007, 7.095, 2.007], [-4.013, 5.676, 2.007], [-8.027, 5.676, 2.007], [0.0, 5.676, 2.007], [-4.013, 4.257, 4.013], [-4.013, 9.932, 4.013], [0.0, 4.257, 4.013], [-2.007, 8.514, 4.013], [-6.02, 8.514, 4.013], [-2.007, 2.838, 4.013], [-2.007, 7.095, 6.02], [-6.02, 7.095, 6.02], [2.007, 7.095, 6.02], [-4.013, 5.676, 6.02], [-8.027, 5.676, 6.02], [0.0, 5.676, 6.02], [-0.022, 4.146, 7.901], [-1.949, 8.643, 7.941], [-2.025, 2.742, 8.091], [-6.067, 8.417, 8.132], [-3.908, 4.339, 8.122], [-4.055, 10.054, 8.131], [-1.793, 6.985, 9.728], [0.171, 5.547, 9.852], [-4.049, 8.326, 10.332], [1.913, 7.184, 10.288], [-3.751, 5.485, 10.325], [3.827, 5.513, 10.463], [1.359, 2.048, 10.585], [-0.432, 3.808, 11.489], [-1.659, 8.83, 11.57], [-3.072, 3.365, 12.304], [-5.53, 5.821, 12.344], [-1.37, 6.216, 12.406], [2.111, 3.999, 12.592], [-0.54, 1.424, 12.699], [-3.67, 8.018, 13.099], [-0.566, 3.977, 14.097], [1.14, 6.55, 14.096], [-1.266, 8.703, 14.188], [-3.379, 5.504, 14.258], [-3.928, 10.607, 14.35], [-6.341, 7.569, 14.447], [-2.977, 3.282, 15.662], [-1.074, 6.236, 15.682], [1.625, 4.355, 15.794], [-5.68, 5.235, 15.795], [-3.77, 8.09, 15.802], [-0.442, 1.457, 15.884], [-6.088, 7.668, 17.465], [-3.36, 5.725, 17.377], [-0.679, 3.898, 17.358], [-4.057, 10.415, 17.469], [-1.409, 8.553, 17.332], [1.232, 6.622, 17.443], [-5.738, 5.274, 18.976], [-3.06, 3.363, 18.927], [-0.385, 1.48, 19.044], [-3.728, 8.075, 19.001], [-1.06, 6.194, 18.939], [1.621, 4.309, 19.06], [-6.115, 7.617, 20.605], [-3.382, 5.678, 20.519], [-0.763, 3.783, 20.633], [-4.045, 10.476, 20.648], [-1.397, 8.611, 20.516], [1.332, 6.724, 20.548]]}, "structure_relaxed_in_r2scan": {"lattice_angstrom": [[4.013, 5.676, 0.0], [-8.027, 5.676, 0.0], [0.555, 0.587, 37.912]], "species": ["Sc", "Sc", "Sc", "Sc", "Sc", "Sc", "Pd", "Pd", "Pd", "Pd", "Pd", "Pd", "Ge", "Sc", "Sc", "Sc", "Sc", "Sc", "Ge", "Ge", "Ge", "Ge", "Ge", "Ge", "Sc", "Ge", "Ge", "Ge", "Ge", "Ge", "Ge", "Ge", "Ge", "Ge", "Ge", "Ge", "Ge", "Ge", "Ge", "Ge", "Ge", "Ge", "Ge", "Ge", "Ge", "Ge", "Ge", "Ge", "Ge", "Ge", "Ge", "Ge", "Ge", "Ge", "Ge", "Ge", "Ge", "Ge", "Ge", "Ge", "Ge", "Ge", "Ge", "Ge", "Ge", "Ge", "Ge", "Ge", "Ge", "Ge", "Ge", "Ge", "Ge", "Ge", "Ge", "Ge", "Ge", "Ge", "Ge", "Ge", "Ge", "Ge", "Ge", "Sc", "Ge", "Ge", "Ge", "Ge", "Ge", "Ge", "Sc", "Sc", "Sc", "Sc", "Sc", "Ge", "Pd", "Pd", "Pd", "Pd", "Pd", "Pd", "Sc", "Sc", "Sc", "Sc", "Sc", "Sc", "Pd", "Pd", "Pd", "Pd", "Pd", "Pd", "Sc", "Sc", "Sc", "Sc", "Sc", "Sc", "Pd", "Pd", "Pd", "Pd", "Pd", "Pd"], "cartesian_positions_angstrom": [[-1.539, 5.62, -15.823], [-6.274, 4.645, -15.763], [-4.382, 7.476, -15.803], [-3.649, 2.726, -15.76], [-0.933, 0.842, -15.657], [0.979, 3.796, -15.631], [-3.682, 5.2, -14.427], [-2.195, 7.837, -14.288], [-6.686, 7.239, -14.242], [-4.698, 9.603, -14.189], [0.849, 6.236, -14.077], [-1.481, 3.051, -14.052], [-6.403, 4.757, -13.072], [-1.473, 5.667, -12.661], [-4.189, 3.098, -12.604], [-0.596, 0.874, -12.362], [-4.518, 6.942, -12.386], [1.04, 3.733, -12.337], [-4.405, 9.584, -11.538], [-1.62, 3.27, -11.49], [-3.394, 5.021, -10.574], [-1.784, 7.302, -10.44], [-6.286, 7.327, -10.344], [0.086, 5.566, -10.265], [-6.018, 4.481, -10.345], [-2.178, 1.526, -9.843], [3.788, 5.77, -9.718], [-1.939, 8.399, -8.12], [1.916, 2.754, -8.117], [-3.946, 4.333, -8.124], [0.034, 4.348, -8.079], [-4.052, 9.802, -7.938], [-1.966, 2.936, -7.909], [-2.007, 7.095, -6.02], [-6.02, 7.095, -6.02], [2.007, 7.095, -6.02], [-4.013, 5.676, -6.02], [-8.027, 5.676, -6.02], [0.0, 5.676, -6.02], [-4.013, 4.257, -4.013], [-4.013, 9.932, -4.013], [0.0, 4.257, -4.013], [-2.007, 8.514, -4.013], [-6.02, 8.514, -4.013], [-2.007, 2.838, -4.013], [-2.007, 7.095, -2.007], [-6.02, 7.095, -2.007], [2.007, 7.095, -2.007], [-4.013, 5.676, -2.007], [-8.027, 5.676, -2.007], [0.0, 5.676, -2.007], [-4.013, 4.257, 0.0], [-4.013, 9.932, 0.0], [0.0, 4.257, 0.0], [-2.007, 8.514, 0.0], [-6.02, 8.514, 0.0], [-2.007, 2.838, 0.0], [-2.007, 7.095, 2.007], [-6.02, 7.095, 2.007], [2.007, 7.095, 2.007], [-4.013, 5.676, 2.007], [-8.027, 5.676, 2.007], [0.0, 5.676, 2.007], [-4.013, 4.257, 4.013], [-4.013, 9.932, 4.013], [0.0, 4.257, 4.013], [-2.007, 8.514, 4.013], [-6.02, 8.514, 4.013], [-2.007, 2.838, 4.013], [-2.007, 7.095, 6.02], [-6.02, 7.095, 6.02], [2.007, 7.095, 6.02], [-4.013, 5.676, 6.02], [-8.027, 5.676, 6.02], [0.0, 5.676, 6.02], [-0.04, 4.156, 7.909], [-1.965, 8.641, 7.941], [-2.039, 2.744, 8.081], [-6.088, 8.435, 8.125], [-3.92, 4.339, 8.119], [-4.08, 10.042, 8.12], [-1.778, 6.997, 9.724], [0.172, 5.56, 9.847], [-4.015, 8.288, 10.35], [1.922, 7.196, 10.266], [-3.745, 5.438, 10.347], [3.794, 5.467, 10.439], [1.388, 2.064, 10.574], [-0.395, 3.813, 11.49], [-1.618, 8.852, 11.548], [-3.049, 3.347, 12.342], [-5.514, 5.817, 12.39], [-1.42, 6.206, 12.373], [2.173, 3.986, 12.608], [-0.534, 1.416, 12.673], [-3.638, 8.001, 13.079], [-0.525, 4.028, 14.058], [1.157, 6.519, 14.083], [-1.319, 8.812, 14.199], [-3.351, 5.512, 14.255], [-3.833, 10.592, 14.301], [-6.352, 7.553, 14.434], [-2.984, 3.28, 15.642], [-1.071, 6.232, 15.669], [1.645, 4.35, 15.77], [-5.653, 5.272, 15.809], [-3.758, 8.102, 15.773], [-0.467, 1.457, 15.837], [-6.106, 7.68, 17.434], [-3.326, 5.732, 17.381], [-0.648, 3.944, 17.289], [-4.048, 10.404, 17.441], [-1.424, 8.544, 17.328], [1.207, 6.581, 17.421], [-5.728, 5.272, 18.957], [-3.048, 3.356, 18.881], [-0.386, 1.476, 18.979], [-3.747, 8.068, 18.968], [-1.063, 6.191, 18.949], [1.602, 4.308, 19.047], [-6.154, 7.603, 20.547], [-3.37, 5.656, 20.492], [-0.798, 3.725, 20.643], [-4.036, 10.472, 20.598], [-1.414, 8.612, 20.487], [1.356, 6.755, 20.511]]}}], "notes_on_the_results": {"notes": ["at electron barriers under 0.28 eV the Fermi level is inside r²SCAN's own conduction band, whose electrons may hold the barrier up", "in all of its cells the two crystals have mixed, so the interface isn't abrupt: the barrier there is that of the mixed layer found, and not of the contact's own crystal and face, and the interface energy includes the heat of that reaction, as far as this thin cell and short search let it go", "the search could add or remove atoms at the chemical potentials given, as if from a reservoir, and the interface energy includes what that gained; had the two crystals been their only source, with pure elements left over, the same cells would give 0.74 J/m², or less if those elements reacted in turn"]}, "run_times": ["structure search with the learned potential PET-MAD, 2 runs (87 to 126 atoms): 457 to 803 s each on 16 vCPUs (AMD EPYC).", "r²SCAN relaxation in our DFT code, 2 runs (87 to 126 atoms): 131 to 167 s each on 16 vCPUs (Intel Xeon).", "r²SCAN single point in our DFT code (87 atoms): 791 s on 16 vCPUs (Intel Xeon).", "r²SCAN single point in our DFT code (126 atoms): 285 s on 16 vCPUs (Intel Xeon)."]}